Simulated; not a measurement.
{"formula": "ScI3", "space_group": "R-3", "property": "point defect", "of": {"defect": "Zn on Sc's site"}, "method": {"name": "DD-RSH-CAM supercell at one k-point, with the atoms held where r²SCAN+rVV10 left them after a search in PBEsol, and corrected for its size", "program": "VASP 6.6.1, with our DFT code for the band gap and the permittivities, and pydefect 0.10.1 for the correction", "known_error": "Four deep acceptors' levels were 0.4 to 1.2 eV deeper than measured."}, "notes": ["Charges from +1 to −1 were calculated, in a supercell of 48 atoms whose images lie 12.9 Å apart. There, at one mean-value k-point, away from Γ, VASP relaxed ten defect structures with PBEsol, and then, with r²SCAN+rVV10, the best at each charge that the defect held. A relaxation stops, often at its first step in the second functional, once it is predicted to gain under 4 meV more in the first or 8 meV in the second, and that gain is counted. One that runs out of steps may have up to 50 meV left. The size correction (after Kumagai and Oba) uses a static permittivity of 5.0 to 10.1 by axis.", "Only the nearest neighbours are listed, so longer bonds may be left out.", "The remaining notes are on the crystal's structure and ground state.", "The gap of a halide in r²SCAN+rVV10 is typically 25 to 35% too narrow, by our tests.", "With spin–orbit coupling a gap in r²SCAN+rVV10 is usually too narrow, so it needn't be nearer the real one than the gap without."], "structure": {"cell": {"a": 7.173, "c": 20.402}, "sites": [["Sc", "6c", 0, 0, 0.1664], ["I", "18f", 0.0007, 0.3459, 0.4182]], "relaxed_in": "r²SCAN+rVV10", "starting_structure": "a calculated one from the Materials Cloud three-dimensional crystals database, as copied in the data set Massive Atomic Diversity"}, "values": {"host_band_gap_eV": 3.98, "stable_charges": [0, -1], "further_charges_may_be_stable": true, "transition_levels": [{"charges": "0/-1", "above_valence_band_eV": 0.81, "below_conduction_band_eV": 3.17}]}, "ground_state": {"method": "r²SCAN+rVV10", "program": "our DFT code", "energy_above_hull_meV_per_atom": 0, "magnetic_order": "none"}, "notes_on_the_results": {"notes": ["VASP then ran DD-RSH-CAM on three of the defect's structures and on the perfect cell, with the atoms held. Those are the states that were stable in r²SCAN or might become so, and the hybrid hasn't tested any other charge. The valence-band top is the perfect cell's highest level, moved by r²SCAN's step from its k-point to the true top, and the gap of 4.0 eV is DD-RSH-CAM's by our DFT code. These values leave out spin–orbit coupling, which narrows the ground state's gap by 0.35 eV. DD-RSH-CAM's share of exact exchange falls from 100% at short range to 20% at long range, which is the inverse of the crystal's electronic permittivity, and is half way between at 0.4 Å.", "As the Fermi level rises through the gap, the defect's charge goes from 0 to −1. (0/−1) lies 0.81 eV above the valence-band top and 3.17 eV below the conduction-band bottom. No positive state was found to be stable in the gap (but no starting structure put a second hole into the first one's distortion).", "Counting from the valence-band top, the study from r²SCAN+rVV10's energies, in HSE06's gap of 3.0 eV, has (0/−1) at 0.78 eV. That puts (0/−1) 2.26 eV below HSE06's conduction-band bottom. That study's energy at a charge of 0 isn't plain r²SCAN's, whose self-interaction tends to spread a carrier. The trapped hole's energy is taken from its orbital, as calculated in the same structure without that carrier.", "At a charge of −1, it has 6 I at 2.83 to 2.90 Å, where Sc had 6 I at 2.88 Å. At a charge of 0, with one unpaired electron and 89% of the atoms' spin on two I, it has 4 I at 2.60 to 2.76 Å, where Sc had 6 I at 2.88 Å (of which 2 I are now 3.46 to 3.51 Å away), and lies 0.9 Å off the site.", "With self-interaction taken out, the study in r²SCAN traps a hole 0.78 eV from the valence-band top, at a charge of 0. Methods can differ by half an eV or more on such a carrier, even on one structure."]}, "run_times": {"this_property": ["Our DFT code, r²SCAN DFPT permittivity and Born charges with their ground state (8 atoms, 4×4×4 k-mesh, further k-points of its own for the field's response): 17 s on 16 vCPUs (AMD EPYC).", "Our DFT code, RPA@r²SCAN dielectric matrix at one q-point with its ground state (8 atoms, 4 k-points, 1,264 empty bands, 150 eV screening cutoff): 42 s on 16 vCPUs (Intel Xeon).", "Our DFT code, DD-RSH-CAM single point (8 atoms, 50 k-points): 61 s on 16 vCPUs (Intel Xeon).", "Our DFT code, DD-RSH-CAM's screened stand-in single point with band energies (8 atoms, 50 k-points, bands at 3 k-points): 2.1 min on 16 vCPUs (Intel Xeon).", "Our DFT code, r²SCAN single point, 2 runs (8 atoms): 8 s (50 k-points) and 11 s (162 k-points) on 4 vCPUs (AMD EPYC).", "Our DFT code, r²SCAN single point with band energies, 3 runs (8 atoms, 50 k-points): from 12 s (bands at 19 k-points) to 16 s (bands at 41 k-points) on 4 vCPUs (AMD EPYC), summing to 41 s.", "Our DFT code, HSE06 single point with band energies (8 atoms, 50 k-points, bands at 3 k-points): 2.4 min on 16 vCPUs (Intel Xeon).", "Our DFT code, r²SCAN single point with band energies (8 atoms, 4×4×4 k-mesh, bands at 4 k-points): 8 s on 4 vCPUs (Intel Xeon).", "Our DFT code, r²SCAN DFPT Γ-point phonons, permittivity and Born charges with their ground state (8 atoms, 4×4×4 k-mesh, further k-points of its own for the field's response): 45 s on 16 vCPUs (Intel Xeon).", "pydefect, finite-size charge corrections, 15 runs: 1 to 4 s each on 4 vCPUs, summing to 39 s.", "Its runs, timed or not, include those on the perfect crystal, and the semilocal search for the defect's structures."]}}